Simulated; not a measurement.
{"formula": "BaScF6", "space_group": "R-3m", "property": "orbital make-up of the electronic states", "method": {"name": "r²SCAN, with Löwdin's projections of the states", "program": "our DFT code", "known_error": "In our tests on 61 crystals, our DFT code and VASP agreed within 0.05 eV on a centre and 1 point on a share nine times in ten, but another choice of orbitals often changes a share by 10 to 60% of itself, and typically moves a centre by 0.1 eV, or by 0.3 for an early metal's d and 0.7 for a metal's p."}, "notes": ["Our DFT code projects the states on free atoms' orbitals, made orthogonal by Löwdin's method, and our own script averages over energy, so counts and shares are approximate.", "A shell's centre is the mean energy of the middle 80% of its filled states, over all its element's atoms, and its marks are the means around their 10% and 90% points. Its count includes its share of the bonds, so a formally empty shell has one too.", "What a shell has below the lowest energy that is counted, as in the 2s bands of N, O and F, is left out, so its count can be short.", "Energies are from the Fermi level, and states are counted down to −12 eV, or −17 for Ba 5p. A shell may have gaps between its marks, so its centre is a mean and needn't be a level. Weight in a distant band can pull a mark far out, and the centre too.", "Densities of states are of both spins, and are converged to about 5%, except beside narrow peaks and in dips. Those at the Fermi level are averaged over about 0.1 eV, so beside a steep edge they take in its tail.", "The rest of the states lies in shells that aren't named, such as most elements' outer s, or in no orbital, as between the atoms. Most metals' empty p shells aren't projected on, so their neighbours' counts and shares take in part of that weight.", "The empty d shell of Ba is projected on for the shares, and not for the counts.", "The d shells of Ba and Sc are wide enough to take in part of the neighbours' states, so their weight in the filled states and at the Fermi level can be too high.", "These states are calculated without spin–orbit coupling, which would split Ba 5p.", "The remaining notes are on the crystal's structure and ground state.", "r²SCAN can give a metal moments that are too large, or that the real one lacks, and can choose the wrong order."], "caution": "The crystal's structure or ground state is in some doubt; see the notes after the results.", "structure": {"cell": {"a": 7.426, "c": 7.579}, "sites": [["Ba", "3a", 0, 0, 0], ["Sc", "3b", 0, 0, 0.5], ["F", "18h", 0.1213, 0.8787, 0.6674]], "relaxed_in": "r²SCAN", "starting_structure": "a calculated one from the Alexandria database"}, "values": {"filled_shells": {"Ba 5p": {"electrons_per_atom": 6.0, "centre_eV": -8.14, "lower_mark_eV": -8.3, "upper_mark_eV": -7.0}, "Sc 3d": {"electrons_per_atom": 1.0, "centre_eV": -2.01, "lower_mark_eV": -2.6, "upper_mark_eV": -1.2}, "F 2p": {"electrons_per_atom": 5.6, "centre_eV": -1.35, "lower_mark_eV": -2.4, "upper_mark_eV": -0.5}}, "states_at_the_fermi_level_per_eV_per_atom": 0.58, "mean_states_per_eV_per_atom_in_ranges_from_the_fermi_level": {"−1.5 to 0 eV": 1.65, "−0.3 to 0 eV": 0.75, "0 to 0.3 eV": 0.34, "0 to 1.5 eV": 0.085}, "shares_at_the_fermi_level_percent": {"F 2p": 99, "Sc 3d": 1, "the rest": 1}, "states_at_the_fermi_level_per_eV_per_atom_of_its_element": {"Ba 5d": 0.009, "Sc 3d": 0.028, "F 2p": 0.77}}, "ground_state": {"method": "r²SCAN", "program": "our DFT code", "energy_above_hull_meV_per_atom": 129, "magnetic_order": "ferromagnetic", "kind_of_order_is_decided_in_this_method": false}, "notes_on_the_results": {"notes": ["Within 1.5 eV of the Fermi level the density of states, per eV and atom and averaged over about 0.1 eV, is highest (2.57) at −0.95 eV. It stays above half of that from −2.48 to −0.53 eV, which reaches beyond those 1.5 eV. Within 1.5 eV of the Fermi level it is lowest (0.000) at the upper end of that range.", "The remaining notes are on the crystal's structure and ground state.", "The magnetic order is undecided, since the lowest states are too close to rank with confidence.", "The crystal's carriers and moments are those of holes in its anions' p bands. A functional without exact exchange spreads such holes too far, and so can a hybrid on the same symmetric structure. A real crystal would probably trap them, on single anions or in bonds between two, and not be a magnetic metal."]}, "run_times": {"this_property": ["Our DFT code, r²SCAN single point with density of states, 2 runs (8 atoms, 7×7×7 k-mesh, 14×14×14 k-mesh for the density of states, spin-polarised): 21 to 37 s each on 16 vCPUs.", "Of these, the runs added for the analysis of the shells (methods run: r²SCAN) used 9.9 vCPU-minutes.", "Of these, the runs added for the analysis of the Fermi level (methods run: r²SCAN) used 5.6 vCPU-minutes.", "A calculation may also rest on runs that weren't added for it."]}}